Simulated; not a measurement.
{"property": "XPS core-level shifts at a defect", "host": "fluorite CeO₂", "formula": "CeO2", "space_group": "Fm-3m", "defect": "Sc on a site of Ce next to a vacancy of O", "symbol": "Sc_Ce–v_O(+1)", "charge": 1, "series": ["Core-level shifts of Sc in fluorite CeO₂", "Core-level shifts of the host's atoms around a guest on a site of Ce next to a vacancy of O in fluorite CeO₂"], "method": "Every value is calculated by DFT, and not measured, in the plane-wave PAW program VASP 6.6.1. The cell has 120 sites, on a lattice from r²SCAN in our DFT code, with one mean-value k-point, a cutoff of 410 eV and the PAW files Ce, O and Sc_sv. The start is the lowest state of this charge in an earlier search of many sites, shapes and spins, in r²SCAN and HSE06. Its relaxation is in the meta-GGA r²SCAN, as a closed shell. That state's bonds, charges and core levels are used to choose at most three atoms, within 5.5 Å of the defect. On that structure, r²SCAN, the screened hybrid HSE06 and the GGA PBEsol give each one's binding energy as the difference of two total energies (ΔSCF), without and with a whole core hole. Its electron leaves the cell, the valence electrons relax, and the atoms and the other core electrons are held. The hole has no spin, and there is no spin–orbit coupling. Such an energy holds a constant of the PAW file, so only its shift is given, from a reference in the same supercell. Our own code aligns each cell with the perfect one by its far atoms' core levels, and takes out the potential of a charged defect's images, as Kumagai and Oba's point charges (Phys. Rev. B 89, 195205) in the crystal's calculated static permittivity. Bader charges are from critic2, with the smooth valence density summed in the whole density's basins, so they can differ from all-electron ones. The warm-ups start from neutral atoms' density, which in a charged cell draws a harmless warning from VASP's mixer (BRMIX).", "definitions": "A positive shift is to a higher binding energy. It's that between two peaks of one sample, with one Fermi level, in the limit of few defects. A defect that moves the Fermi level also moves all the peaks together, which isn't counted. A charged defect's own potential is counted, with no screening by free carriers or by a nearby defect of the other sign. The initial-state part is from the Kohn–Sham core level in the ground state, and the screening part is the rest, which is negative where the electrons screen the hole better than at the reference. The final state is the one that an SCF with a closed shell reached, and there are no satellites, widths or intensities. Few atoms lie beside a dilute defect, so a shift doesn't show that its peak could be seen. A small v is a vacancy.", "lab_check": "This method missed its lab check, whose mark was a mean miss of 25%. On 36 shifts of a host's atom with one or two known bonds changed, r²SCAN's mean miss was 0.63 eV, or 56% of the measured shifts' mean size (59% in HSE06 and 52% in PBEsol). Of the 34 that were measured at 0.3 eV or more, it gave 33 the right sign and 1 almost no shift, but it gave the smaller shift of Si–H in silicon the wrong sign. All are lines of O, C, Si, Ge or As, so no metal's line was checked, and none was measured at a lone defect in a bulk crystal. They are of the same bond at a surface, at an interface or in a film, where its strain, screening and charge differ. Our shift was too large in 13 of the 14 where our defect was charged (mostly O–H), and too small in 15 of the 22 where it was neutral. On 6 shifts between two forms of a guest, mostly in heavily doped or implanted samples, r²SCAN's mean miss was 2.55 eV (89%), with every sign right. Most of that miss is from two shifts in SiO₂ between forms of opposite charge, which it made about 2.5 times too large.", "known_error": "In our tests in r²SCAN, a cell about twice as large moved 35 shifts at 16 charged defects by a mean 0.02 eV (1.5% of their mean size) and at most 0.08, and 12 shifts at 6 neutral ones by a mean 0.04 eV (6%) and at most 0.15, at a deep defect in silicon. A cutoff of 600 eV with harder PAW files for the light elements moved 20 shifts by a mean 0.01 eV (0.7%). Like atoms' core levels in the perfect cells differ by up to 0.04 eV, and mostly by under 0.01, so a shift of under 0.1 eV means little. Searching 61 defects again, with three times the random moves, found a lower state at 7 of their 183 stable charges (4%).", "lines": [{"line": "Sc 2p", "atom": "Sc1", "which": "the defect's own Sc", "neighbours_in_r²SCAN": "7 O at 2.12 to 2.27 Å", "Bader_charge_in_r²SCAN_e": 2.12, "against": "the line of Sc_Ce(-1) in the same crystal", "shift_eV": {"r²SCAN": -0.25, "HSE06": -0.26, "PBEsol": -0.21}, "agreement_between_methods": "The three methods agree on the sign. They span 0.05 eV, or 21% of their mean size.", "parts_in_r²SCAN_eV": {"initial_state": -0.39, "screening": 0.14}, "alignment_and_images_included_in_r²SCAN_eV": 0.15, "reference_sites_in_r²SCAN": [{"neighbours": "8 O at 2.29 to 2.33 Å", "Bader_charge_e": 2.16}]}, {"line": "O 1s", "atom": "O6", "which": "the O whose bonds the defect changes most, or one of several such, which is on or near a site of its own, 2.3 Å from the nearest part of the defect", "neighbours_in_r²SCAN": "1 Sc at 2.25 Å and 3 Ce at 2.26 to 2.50 Å", "Bader_charge_in_r²SCAN_e": -1.25, "against": "the line of O in the perfect crystal", "shift_eV": {"r²SCAN": -0.06, "HSE06": -0.09, "PBEsol": -0.08}, "agreement_between_methods": "The three methods agree that it's within 0.1 eV of zero. They span 0.03 eV.", "parts_in_r²SCAN_eV": {"initial_state": -0.09, "screening": 0.03}, "alignment_and_images_included_in_r²SCAN_eV": -0.05, "reference_sites_in_r²SCAN": [{"neighbours": "4 Ce at 2.35 Å", "Bader_charge_e": -1.19}]}, {"line": "O 1s", "atom": "O22", "which": "of the O at and around the defect, the one with the largest initial-state shift, which is on or near a site of its own, 4.5 Å from the nearest part of the defect", "neighbours_in_r²SCAN": "4 Ce at 2.32 to 2.38 Å", "Bader_charge_in_r²SCAN_e": -1.18, "against": "the line of O in the perfect crystal", "shift_eV": {"r²SCAN": 0.21, "HSE06": 0.22, "PBEsol": 0.2}, "agreement_between_methods": "The three methods agree on the sign. They span 0.02 eV, or 10% of their mean size.", "parts_in_r²SCAN_eV": {"initial_state": 0.19, "screening": 0.02}, "alignment_and_images_included_in_r²SCAN_eV": -0.07, "reference_sites_in_r²SCAN": [{"neighbours": "4 Ce at 2.35 Å", "Bader_charge_e": -1.19}]}], "structure_in_r²SCAN": {"shape": "One Sc lies on an 8-fold site of Ce, with 7 O at 2.12 to 2.27 Å. A 4-fold site of O is empty, 2.58 Å from the Sc.", "largest_force_eV_per_Å": 0.03, "triplet_above_the_closed_shell_at_this_structure_and_k_point_eV": 2.2, "nearest_and_most_shifted_atoms": {"columns": "atom, x, y and z (Å from the defect's middle), Bader charge (e), and initial-state shift (eV; Ce 3d, O 1s and Sc 2p) from its own site in the perfect crystal, or for one of the defect's own atoms from its reference", "rows": ["Sc1 0.745 -0.743 0.747 +2.12 -0.39", "O2 1.972 -1.973 1.970 -1.22 -0.07", "O3 -0.706 0.711 1.661 -1.25 -0.09", "O4 1.970 -1.974 -0.685 -1.21 -0.07", "O5 1.986 0.684 1.969 -1.21 -0.06", "O6 1.662 0.709 -0.712 -1.25 -0.09", "O7 -0.688 -1.969 1.997 -1.21 -0.05", "O8 -0.724 -1.692 -0.700 -1.25 -0.07", "Ce9 -2.160 2.160 0.710 +2.36 -0.03", "Ce10 -2.168 -0.713 -2.165 +2.36 -0.03", "Ce11 0.714 2.163 -2.168 +2.36 -0.04", "O12 -0.744 0.743 -3.240 -1.22 +0.14", "O13 -3.240 0.742 -0.745 -1.22 +0.15", "O14 -0.734 3.256 -0.751 -1.22 +0.16", "Ce15 3.329 -3.328 0.616 +2.39 +0.04", "Ce16 0.627 -3.326 3.335 +2.39 +0.05", "Ce17 -2.099 4.803 -2.108 +2.39 +0.16", "Ce18 0.610 -0.618 -4.808 +2.39 +0.19", "Ce19 0.617 4.807 0.609 +2.39 +0.19", "O20 1.949 3.422 1.938 -1.18 +0.19", "Ce21 -2.104 2.106 -4.814 +2.39 +0.18", "O22 1.938 -1.958 -3.422 -1.18 +0.19", "O23 -3.429 -1.950 1.944 -1.18 +0.18", "Ce24 -4.818 -0.622 0.618 +2.39 +0.19"]}, "references": {"Sc_Ce(-1)": "One Sc lies on an 8-fold site of Ce, with 8 O at 2.29 to 2.33 Å."}, "primitive_cell_Å": ["2.7188 -2.7188 0.0000", "-2.7188 0.0000 -2.7188", "2.7188 2.7188 0.0000"], "supercell_matrix": [[4, 3, 2], [2, 3, -1], [-2, 2, 1]], "nearest_image_Å": 12.8}, "run_times": ["r²SCAN relaxation in VASP, with core levels and a triplet's single point, 2 runs (119 to 120 atoms): 890 to 1,367 s each on 16 vCPUs (AMD EPYC).", "r²SCAN relaxation of the perfect cell in VASP, with core levels (120 atoms): 518 s on 16 vCPUs (AMD EPYC).", "r²SCAN single point in VASP, and its Bader charges in critic2, 3 runs (119 to 120 atoms): 281 to 347 s each on 16 vCPUs (AMD EPYC, Intel Xeon).", "r²SCAN single points without a core hole and with each, in VASP, from a semilocal warm-up, 3 runs (119 to 120 atoms): 1,054 to 2,542 s each on 16 vCPUs (AMD EPYC).", "HSE06 single point without a core hole, in VASP, from a semilocal warm-up, 3 runs (119 to 120 atoms): 1,420 to 2,185 s each on 16 vCPUs (AMD EPYC).", "HSE06 single point with a core hole, in VASP, from a semilocal warm-up, 5 runs (119 to 120 atoms): 1,490 to 2,179 s each on 16 vCPUs (AMD EPYC, Intel Xeon).", "PBEsol single points without a core hole and with each, in VASP, from a semilocal warm-up, 3 runs (119 to 120 atoms): 474 to 1,524 s each on 16 vCPUs (AMD EPYC, Intel Xeon).", "PBEsol single point without a core hole, in VASP, from a semilocal warm-up (120 atoms): 171 s on 16 vCPUs (AMD EPYC)."]}